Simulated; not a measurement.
{"formula": "Ag2CuSbSe4", "space_group": "I-42m", "property": "optical response and colour of a metal", "method": {"name": "r²SCAN+rVV10", "program": "dft", "known_error": "In our tests on 21 metals, its reflectance near 633 nm missed the measured one by 4 percentage points in the median, but by 19 to 28 in copper, TiN and AuAl₂, and in an earlier test by 38 in VN."}, "notes": ["The spectrum is that of independent particles, without local fields or spin–orbit coupling. The free electrons' damping isn't calculated, but taken as 0.1 eV. The transitions between bands are smeared by 0.1 eV, and their lifetimes, which would smooth peaks and dips, are left out.", "A reflectance is a flat surface's at normal incidence, and the colour is that of its mirror reflection in daylight. They and ε are means over polarisations. The film is free-standing and has that mean ε, and the sunlight is AM1.5G. The sphere is far smaller than the wavelength, and a value for a range is a mean over photon energy. The dip is the lowest clear local minimum from 390 to 750 nm, and its place is only rough.", "r²SCAN+rVV10 puts the filled d bands of Ag too high, so any transitions from them begin too low, in a true metal by some tenths of an eV.", "The remaining notes are on the crystal's structure and ground state.", "r²SCAN+rVV10 puts Cu's and Ag's filled d levels too high, so such a compound's gap is typically 0.6 to 1.1 eV too narrow, and can close."], "caution": "Some of these results are doubtful; see the notes after them.", "values": {"unscreened_plasma_energy_of_free_electrons_eV": null, "polarisation_of_plasmon_and_onset": "none, as they are those of the mean ε", "lowest_plasmon_eV": null, "interband_onset_eV": null, "reflectance_percent": {"450 nm": 33, "550 nm": 25, "633 nm": 23, "650 nm": 23}, "permittivity_at_633_nm": {"ε1": 6.0, "ε2": 3.8}, "dip_in_reflectance": {"wavelength_nm": 740, "reflectance_percent": 22}, "interband_ε2": {"0.5 eV": 20, "0.75 eV": 12, "1 eV": 10, "1.25 eV": 9.0, "1.5 eV": 5.9, "2 eV": 3.7, "3 eV": 8.7, "5 eV": 6.3}, "colour_CIELAB": {"L*": 57, "a*": -1, "b*": -11, "C*": 11}, "sunlight_absorbed_by_an_opaque_piece_percent": 70, "daylight_through_a_10_nm_film_percent": 63, "width_of_hyperbolic_range_eV": 0.0, "absorption_of_a_small_sphere_in_water_um2_per_um3": {"400 to 700 nm": 9.7, "700 to 1350 nm": 8.2}, "mean_interband_ε2_from_800_to_2500_nm": 11}, "structure": {"cell": {"a": 5.709, "c": 12.429}, "sites": [["Ag", "4d", 0, 0.5, 0.25], ["Cu", "2a", 0, 0, 0], ["Sb", "2b", 0, 0, 0.5], ["Se", "8i", 0.2373, 0.2373, 0.1165]], "relaxed_in": "r²SCAN+rVV10", "starting_structure": "a calculated one from the Alexandria database"}, "ground_state": {"method": "r²SCAN+rVV10", "program": "dft", "energy_above_hull_meV_per_atom": 58, "magnetic_order": "none"}, "notes_on_the_results": {"notes": ["In this method it is a semimetal, whose few free carriers depend on how the Fermi level is smeared. Their plasma energy comes out about 1.0 eV (1.1 across c and 0.9 along c), which is too rough to count as a value, and the plasmon gets none either.", "Up to 8 eV, the mean ε₂ of the transitions between bands has local peaks of 20 at 0.5 eV, 8.9 at 3.0 eV and 7.4 at 6.3 eV. It is already over 1 at 0.3 eV, the lowest energy that is looked at, so no onset is given.", "Between 0.5 and 5 eV, a small sphere of it in water absorbs with its most prominent peak at 3.25 eV, where its cross-section for each volume is 24 μm² per μm³ and ε is 3.4 + 7.0i for the polarisation that absorbs most. By 5 eV that cross-section has risen further, to 39. The sphere's plasmon needs ε₁ near −3.5 and a small ε₂.", "From 7.11 eV to 7.43 eV, ε₁ is negative for one polarisation and positive for another. But to count as hyperbolic it has to be larger in size than ε₂ in both, and no such range is 0.05 eV wide. Within that stretch it comes nearest at 7.28 eV, where ε is −0.37 + 6.7i across c and 0.28 + 5.9i along c."]}, "run_times": {"this_property": ["r²SCAN+rVV10 single point with independent-particle optics (8 atoms, 288 k-points, 57 empty bands): 18 min on 4 vCPUs (AMD EPYC)."]}}